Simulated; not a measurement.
{"formula": "LaHfTaO6", "space_group": "P-31c", "property": "lattice thermal conductivity", "of": {"temperature_K": 600}, "method": {"name": "the phonons' Boltzmann equation with three-phonon, four-phonon and isotope scattering, and wave-like tunnelling between branches, on forces from r²SCAN", "program": "The DFT code, phono3py 4.13 and FourPhonon 1.3, with our own scripts for the force constants", "known_error": "In our test of r²SCAN near 300 K on 7 crystals with such strongly damped phonons, it was typically a factor of 1.4 from the measured value, and mostly too low."}, "notes": ["The crystal is taken as perfectly ordered, and any mixing of its elements on one kind of site, as in a solid solution, would usually lower the conductivity, and greatly if their masses differ widely.", "The conductivity is a mean over directions, for the perfect lattice as it is at 0 K, whether or not that survives to this temperature.", "The force constants were fitted to the forces in 78 randomly displaced supercells, with Born charges found by perturbation theory with r²SCAN.", "The strongest bonds set the cubic forces' share, which says little of a loosely held atom.", "The carriers' medians are weighted by the heat that each mode carries, and that of the free path needn't be the product of the other two. These medians follow whichever modes still carry the heat, so more scattering can raise them.", "Branches are counted from the lowest at each wavevector.", "The phonons' mesh has 405 wavevectors, and a listed mode's share of the heat is that of all its equivalent wavevectors together. The modes nearest Γ also stand for the longer waves that the mesh misses, so their shares, and those of the lowest frequencies, depend on the mesh.", "Tunnelling between branches is in the conductivity, and is left out of the shares of the heat and of the medians.", "Wavevectors q are in the reciprocal axes of the conventional cell.", "The values leave out spin–orbit coupling.", "The remaining notes are on the crystal's structure and ground state.", "In a wide-gap oxide of Ti, V, Nb, Ta, Mo or W, the gap in r²SCAN is typically 0 to 15% below the measured edge of absorption, by our tests."], "caution": "Some of these results are doubtful; see the notes after them.", "values": {"conductivity_W_per_m_K": 2.5, "conductivity_by_axis_W_per_m_K": {"a": 2.7, "b": 2.7, "c": 2.1}, "isotopically_pure_conductivity_W_per_m_K": 2.5, "conductivity_in_100_nm_grains_W_per_m_K": 2.2, "conductivity_by_axis_within_one_100_nm_grain_W_per_m_K": {"a": 2.4, "b": 2.4, "c": 1.8}, "frequency_below_which_heat_is_carried_in_100_nm_grains_cm-1": {"50%": 56, "90%": 225}, "percent_of_heat_by_the_lowest_three_branches_in_100_nm_grains": 55, "lattice_thermal_diffusivity_mm2_per_s": 0.93, "isochoric_heat_capacity_MJ_per_m3_K": 2.69, "heat_carriers": {"median_free_path_nm": 9.7, "median_speed_km_per_s": 2.4, "median_lifetime_ps": 3.8, "percent_of_heat_capacity_that_carries_half_the_heat": 1.3}, "frequency_below_which_heat_is_carried_cm-1": {"50%": 53, "90%": 173}, "percent_of_heat_by_frequency_cm-1": {"0 to 50": 48, "50 to 100": 32, "100 to 150": 7, "150 to 200": 4, "200 to 250": 2, "250 to 300": 2, "over 300": 5}, "percent_of_heat_by_branch": {"1": 21, "2": 19, "3": 21, "4": 4, "5": 4, "6": 3, "7 to 54": 27}, "modes_that_carry_the_most_heat": [{"branch": 3, "at": "q = (1/9, 0, 0)", "equivalent_wavevectors": 6, "frequency_cm-1": 48, "speed_km_per_s": 5.9, "lifetime_ps": 11, "percent_of_heat": 8.8}, {"branch": 1, "at": "q = (1/9, 0, 1/5)", "equivalent_wavevectors": 12, "frequency_cm-1": 26, "speed_km_per_s": 2.5, "lifetime_ps": 22, "percent_of_heat": 5.2}, {"branch": 2, "at": "q = (1/9, 0, 1/5)", "equivalent_wavevectors": 12, "frequency_cm-1": 27, "speed_km_per_s": 3.0, "lifetime_ps": 13, "percent_of_heat": 4.6}, {"branch": 3, "at": "q = (1/9, 0, 1/5)", "equivalent_wavevectors": 12, "frequency_cm-1": 54, "speed_km_per_s": 5.2, "lifetime_ps": 4.3, "percent_of_heat": 4.4}, {"branch": 3, "at": "q = (0, 0, 1/5)", "equivalent_wavevectors": 2, "frequency_cm-1": 28, "speed_km_per_s": 4.2, "lifetime_ps": 27, "percent_of_heat": 3.3}, {"branch": 2, "at": "q = (1/9, 0, 0)", "equivalent_wavevectors": 6, "frequency_cm-1": 26, "speed_km_per_s": 3.2, "lifetime_ps": 11, "percent_of_heat": 2.6}, {"branch": 1, "at": "q = (1/9, 0, 0)", "equivalent_wavevectors": 6, "frequency_cm-1": 18, "speed_km_per_s": 2.0, "lifetime_ps": 22, "percent_of_heat": 2.1}, {"branch": 2, "at": "q = (1/9, 1/9, 0)", "equivalent_wavevectors": 6, "frequency_cm-1": 39, "speed_km_per_s": 2.7, "lifetime_ps": 12, "percent_of_heat": 1.4}], "heat_capacity_weighted_anharmonic_linewidth_percent_of_frequency": 5.2, "cubic_forces_at_classical_thermal_displacements_percent_of_harmonic": 20, "four_phonon_percent_of_heat_carrying_phonons_scattering": 10, "tunnelling_percent_of_conductivity": 22}, "structure": {"cell": {"a": 5.393, "c": 10.236}, "sites": [["La", "2b", 0, 0, 0], ["Hf", "2c", "1/3", "2/3", 0.25], ["Ta", "2d", "2/3", "1/3", 0.25], ["O", "12i", 0.0122, 0.3745, 0.6424]], "relaxed_in": "r²SCAN", "starting_structure": "a calculated one from the Alexandria database"}, "ground_state": {"method": "r²SCAN", "program": "dft", "energy_above_hull_meV_per_atom": 49, "magnetic_order": "none"}, "notes_on_the_results": {"notes": ["The conductivity would be 9% higher without four-phonon scattering, and 1% higher in the relaxation-time approximation.", "Our own correction for the longest sound waves, which phono3py's mesh samples poorly, gives 10% of the conductivity.", "The grains' walls are taken to scatter every phonon. The conductivity in grains includes 0.56 W/(m K) of tunnelling, which was calculated again with the walls' scattering added to the modes' widths. The values by axis within one grain include tunnelling.", "Tunnelling isn't calculated again for the mean values without four-phonon scattering and with one isotope of each element, but is held at 0.56 W/(m K).", "By the fitted force constants, the lowest optical mode at Γ is 70 cm⁻¹, moving the atoms mostly perpendicular to c, with 41% of its kinetic energy on Hf, 39% on Ta and 19% on O; and the lowest mode of the waves that double the cell, at M, is 18 cm⁻¹, with 51% of its kinetic energy on La, 23% on Hf and 17% on Ta. Under 40 cm⁻¹ the fit can be off by tens of cm⁻¹, and can hide a weak instability. A mode can be low because its atoms are heavy, so these shares needn't show which atom is held most loosely.", "At 600 K its phonons are strongly damped. Heat then also shifts their frequencies, which is left out, and can change the value by a third or more.", "A separate calculation of its harmonic spectrum, by frozen waves, found no imaginary mode at its own wavevectors."]}, "run_times": {"this_property": ["Drawing of randomly displaced supercells: 2 s on 4 vCPUs (AMD EPYC).", "r²SCAN single point, 76 runs: from 9 s (54 atoms, 2×2×2 k-mesh) to 30 s (90 atoms, 6 k-points) on 16 vCPUs (AMD EPYC), summing to 21 min.", "r²SCAN single point, 6 runs (54 atoms, 6 k-points): 21 to 30 s each on 4 vCPUs (AMD EPYC), summing to 2.5 min.", "r²SCAN DFPT permittivity and Born charges with their ground state (18 atoms, 48 k-points, further k-points of its own for the field's response): 13 s on 16 vCPUs (AMD EPYC).", "phono3py and FourPhonon, phonon Boltzmann transport with three-phonon scattering and randomly sampled four-phonon processes, after a fit of force constants to given forces (18 atoms, 405 three-phonon q-points): 4.1 min on 16 vCPUs (AMD EPYC).", "Together these used 7.0 vCPU-hours."]}}